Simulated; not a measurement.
{"series": "AlN with 4 X on cation sites and 4 Zr on cation sites, in a cell of 48 formula units, as a film at -3% strain", "what_changes": "the element X", "about": "These values are gathered from the members' own records, and the series may have further members that aren't given here. A pair of members is compared in the methods that have both. The methods disagree on it if two put it in opposite orders, each by more than any stated margin, and it's otherwise too close to tell if one is within that margin. Signs are counted likewise. A percentage is null where the mean size is within the margin. Agreement between methods doesn't show that they're right.", "quantities": [{"quantity": "the wurtzite phase's gap, in eV", "methods_and_checks": ["DFT, from structures that the learned potential PET-MAD proposed. Each semilocal functional has its own relaxations, and any other method is a single point on those of r²SCAN+rVV10. A film is a bulk cell, strained from its own composition's stress-free wurtzite phase. The gap counts a defect's level. The nearest checks against measurements follow. The HSE06 gap, against AlScN, AlBN, AlYN and ZnMgO films: 12% off on 13 values (mark 10%); the changes are 39% off; 7 of 8 go the right way. This missed our marks."], "members": [{"member": "Mg", "r²SCAN+rVV10": 2.99, "r²SCAN": 3.0, "PBEsol": 2.57, "LDA": 2.57, "HSE06": 3.77}, {"member": "Ca", "r²SCAN+rVV10": 2.62, "r²SCAN": 2.63, "PBEsol": 2.24, "LDA": 2.23, "HSE06": 3.42}, {"member": "Zn", "r²SCAN+rVV10": 2.68, "r²SCAN": 2.7, "PBEsol": 2.31, "LDA": 2.29, "HSE06": 3.5}], "agreement": {"margin": 0.03, "all methods": {"on_each_member's_sign": {"agree": 3, "disagree": 0}, "on_each_pair's_order": {"agree": 3, "disagree": 0}}, "r²SCAN against r²SCAN+rVV10": {"on_each_member's_sign": {"agree": 3, "disagree": 0}, "on_each_pair's_order": {"agree": 3, "disagree": 0}, "mean_difference": 0.0133, "mean_absolute_difference_as_percent_of_the_mean_size": 0.5, "mean_absolute_difference_in_changes_between_members_as_percent_of_their_mean_size": 2.7}, "PBEsol against r²SCAN+rVV10": {"on_each_member's_sign": {"agree": 3, "disagree": 0}, "on_each_pair's_order": {"agree": 3, "disagree": 0}, "mean_difference": -0.39, "mean_absolute_difference_as_percent_of_the_mean_size": 14.1, "mean_absolute_difference_in_changes_between_members_as_percent_of_their_mean_size": 13.5}, "LDA against r²SCAN+rVV10": {"on_each_member's_sign": {"agree": 3, "disagree": 0}, "on_each_pair's_order": {"agree": 3, "disagree": 0}, "mean_difference": -0.4, "mean_absolute_difference_as_percent_of_the_mean_size": 14.5, "mean_absolute_difference_in_changes_between_members_as_percent_of_their_mean_size": 8.1}, "HSE06 against r²SCAN+rVV10": {"on_each_member's_sign": {"agree": 3, "disagree": 0}, "on_each_pair's_order": {"agree": 3, "disagree": 0}, "mean_difference": 0.8, "mean_absolute_difference_as_percent_of_the_mean_size": 29.0, "mean_absolute_difference_in_changes_between_members_as_percent_of_their_mean_size": 10.8}}}, {"quantity": "the barrier to uniform reversal by the layered hexagonal structure, in meV per formula unit", "methods_and_checks": ["DFT, from structures that the learned potential PET-MAD proposed. Each semilocal functional has its own relaxations, and any other method is a single point on those of r²SCAN+rVV10. A film is a bulk cell, strained from its own composition's stress-free wurtzite phase. A barrier is its top over the starting state, so it leaves out the larger climb from any lower structure on the way. Barriers have no measured values. The nearest checks against measurements follow, for r²SCAN+rVV10. The steepest slope of a uniform reversal's energy against its polarisation, in stress-free cells, against alloy films' coercive fields: 4.0 times as large on 9 values (mark 50%). This missed our marks. In clamped AlScN it's 6 times. Films switch by nuclei and moving walls. That slope's relative changes, against those of coercive fields: the changes are 39% off; 12 of 14 go the right way. This met our marks."], "members": [{"member": "Mg", "r²SCAN+rVV10": 557.3, "r²SCAN": 555.8, "PBEsol": 519.8, "LDA": 533.8, "HSE06": 547.9}, {"member": "Ca", "r²SCAN+rVV10": 582.2, "r²SCAN": 576.1, "PBEsol": 544.7, "LDA": 558.7, "HSE06": 574.3}, {"member": "Zn", "r²SCAN+rVV10": 584.9, "r²SCAN": 581.4, "PBEsol": 547.6, "LDA": 566.1, "HSE06": 577.3}], "agreement": {"margin": 2.0, "all methods": {"on_each_member's_sign": {"agree": 3, "disagree": 0}, "on_each_pair's_order": {"agree": 3, "disagree": 0}}, "r²SCAN against r²SCAN+rVV10": {"on_each_member's_sign": {"agree": 3, "disagree": 0}, "on_each_pair's_order": {"agree": 3, "disagree": 0}, "mean_difference": -3.7, "mean_absolute_difference_as_percent_of_the_mean_size": 0.6, "mean_absolute_difference_in_changes_between_members_as_percent_of_their_mean_size": 16.7}, "PBEsol against r²SCAN+rVV10": {"on_each_member's_sign": {"agree": 3, "disagree": 0}, "on_each_pair's_order": {"agree": 3, "disagree": 0}, "mean_difference": -37.4, "mean_absolute_difference_as_percent_of_the_mean_size": 6.5, "mean_absolute_difference_in_changes_between_members_as_percent_of_their_mean_size": 0.7}, "LDA against r²SCAN+rVV10": {"on_each_member's_sign": {"agree": 3, "disagree": 0}, "on_each_pair's_order": {"agree": 3, "disagree": 0}, "mean_difference": -21.9, "mean_absolute_difference_as_percent_of_the_mean_size": 3.8, "mean_absolute_difference_in_changes_between_members_as_percent_of_their_mean_size": 17.0}, "HSE06 against r²SCAN+rVV10": {"on_each_member's_sign": {"agree": 3, "disagree": 0}, "on_each_pair's_order": {"agree": 3, "disagree": 0}, "mean_difference": -8.3, "mean_absolute_difference_as_percent_of_the_mean_size": 1.4, "mean_absolute_difference_in_changes_between_members_as_percent_of_their_mean_size": 6.5}}}, {"quantity": "the barrier on the lowest free path found, in meV per formula unit", "methods_and_checks": ["DFT, from structures that the learned potential PET-MAD proposed. Each semilocal functional has its own relaxations, and any other method is a single point on those of r²SCAN+rVV10. A film is a bulk cell, strained from its own composition's stress-free wurtzite phase. A barrier is its top over the starting state, so it leaves out the larger climb from any lower structure on the way. On a free path the rows of atoms needn't reverse in step, so its barrier depends on the cell's size. The main method is r²SCAN+rVV10. The other methods have only the saddle that is highest in the main one. Barriers have no measured values. The nearest checks against measurements follow, for r²SCAN+rVV10. The steepest slope of a uniform reversal's energy against its polarisation, in stress-free cells, against alloy films' coercive fields: 4.0 times as large on 9 values (mark 50%). This missed our marks. In clamped AlScN it's 6 times. Films switch by nuclei and moving walls. That slope's relative changes, against those of coercive fields: the changes are 39% off; 12 of 14 go the right way. This met our marks."], "members": [{"member": "Mg", "r²SCAN+rVV10": 90.6, "r²SCAN": 86.5, "PBEsol": 88.8, "LDA": 92.1, "HSE06": 86.3}, {"member": "Ca", "r²SCAN+rVV10": 78.1, "r²SCAN": 75.7, "PBEsol": 74.8, "LDA": 77.3, "HSE06": 76.3}, {"member": "Zn", "r²SCAN+rVV10": 96.9, "r²SCAN": 91.7, "PBEsol": 95.9, "LDA": 100.2, "HSE06": 92.2}], "agreement": {"margin": 2.0, "all methods": {"on_each_member's_sign": {"agree": 3, "disagree": 0}, "on_each_pair's_order": {"agree": 3, "disagree": 0}}, "r²SCAN against r²SCAN+rVV10": {"on_each_member's_sign": {"agree": 3, "disagree": 0}, "on_each_pair's_order": {"agree": 3, "disagree": 0}, "mean_difference": -3.9, "mean_absolute_difference_as_percent_of_the_mean_size": 4.4, "mean_absolute_difference_in_changes_between_members_as_percent_of_their_mean_size": 14.9}, "PBEsol against r²SCAN+rVV10": {"on_each_member's_sign": {"agree": 3, "disagree": 0}, "on_each_pair's_order": {"agree": 3, "disagree": 0}, "mean_difference": -2.03, "mean_absolute_difference_as_percent_of_the_mean_size": 2.3, "mean_absolute_difference_in_changes_between_members_as_percent_of_their_mean_size": 12.2}, "LDA against r²SCAN+rVV10": {"on_each_member's_sign": {"agree": 3, "disagree": 0}, "on_each_pair's_order": {"agree": 3, "disagree": 0}, "mean_difference": 1.33, "mean_absolute_difference_as_percent_of_the_mean_size": 2.1, "mean_absolute_difference_in_changes_between_members_as_percent_of_their_mean_size": 21.8}, "HSE06 against r²SCAN+rVV10": {"on_each_member's_sign": {"agree": 3, "disagree": 0}, "on_each_pair's_order": {"agree": 3, "disagree": 0}, "mean_difference": -3.6, "mean_absolute_difference_as_percent_of_the_mean_size": 4.1, "mean_absolute_difference_in_changes_between_members_as_percent_of_their_mean_size": 15.4}}}, {"quantity": "the polarisation that reverses by the layered hexagonal structure, in μC/cm²", "methods_and_checks": ["DFT, from structures that the learned potential PET-MAD proposed. Each semilocal functional has its own relaxations, and any other method is a single point on those of r²SCAN+rVV10. A film is a bulk cell, strained from its own composition's stress-free wurtzite phase. The nearest checks against measurements follow, for r²SCAN+rVV10. The polarisation, against the remanent one of AlScN, AlBN, AlYN, AlGdN, GaScN and ZnMgO films: 7% off on 15 values (mark 10%); the changes are 37% off; 6 of 6 go the right way. This met our marks."], "members": [{"member": "Mg", "r²SCAN+rVV10": 140.4, "r²SCAN": 140.0, "PBEsol": 139.6, "LDA": 141.8}, {"member": "Ca", "r²SCAN+rVV10": 138.4, "r²SCAN": 138.0, "PBEsol": 137.7, "LDA": 139.9}, {"member": "Zn", "r²SCAN+rVV10": 141.5, "r²SCAN": 141.0, "PBEsol": 140.9, "LDA": 143.2}], "agreement": {"margin": 0.3, "all methods": {"on_each_member's_sign": {"agree": 3, "disagree": 0}, "on_each_pair's_order": {"agree": 3, "disagree": 0}}, "r²SCAN against r²SCAN+rVV10": {"on_each_member's_sign": {"agree": 3, "disagree": 0}, "on_each_pair's_order": {"agree": 3, "disagree": 0}, "mean_difference": -0.433, "mean_absolute_difference_as_percent_of_the_mean_size": 0.3, "mean_absolute_difference_in_changes_between_members_as_percent_of_their_mean_size": 3.2}, "PBEsol against r²SCAN+rVV10": {"on_each_member's_sign": {"agree": 3, "disagree": 0}, "on_each_pair's_order": {"agree": 3, "disagree": 0}, "mean_difference": -0.7, "mean_absolute_difference_as_percent_of_the_mean_size": 0.5, "mean_absolute_difference_in_changes_between_members_as_percent_of_their_mean_size": 6.5}, "LDA against r²SCAN+rVV10": {"on_each_member's_sign": {"agree": 3, "disagree": 0}, "on_each_pair's_order": {"agree": 3, "disagree": 0}, "mean_difference": 1.53, "mean_absolute_difference_as_percent_of_the_mean_size": 1.1, "mean_absolute_difference_in_changes_between_members_as_percent_of_their_mean_size": 9.7}}}]}